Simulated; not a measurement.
{"formula": "Ag3VO4", "space_group": "I-42m", "property": "electronic permittivity and Born charges", "method": {"name": "HSE06 perturbation theory, with the ions held, on the structure from r²SCAN", "program": "dft", "known_error": "In our tests of HSE06 on 19 crystals without moments, the electronic permittivity was typically 2% from the measured one, and at worst 35% too low."}, "notes": ["The indices and the reflectance, at normal incidence, hold well below the gap and above the vibrations, and the polarisability is by Clausius and Mossotti's relation. A single permittivity is a mean over directions, and the single index and the reflectance follow from the mean electronic permittivity. The principal indices are listed lowest first, and the birefringence is their spread.", "Tensors have x along a and y in the plane of a and b, and a Born tensor is that of the atom at its site's listed position, with a row for each direction of the field. An element's sites are numbered in the structure's order.", "The remaining notes are on the crystal's structure and ground state.", "A real form can lie above another if it is made at high pressure or temperature. DFT can also misrank two forms, as r²SCAN puts rutile above anatase, and hcp Co above bcc.", "r²SCAN puts Cu's and Ag's filled d levels too high, so such a compound's gap is typically 0.8 to 1.5 eV too narrow, and can close."], "caution": "Some of these results are doubtful; see the notes after them.", "structure": {"cell": {"a": 4.975, "c": 9.804}, "sites": [["Ag", "2a", 0, 0, 0], ["Ag", "4d", 0, 0.5, 0.25], ["V", "2b", 0, 0, 0.5], ["O", "8i", 0.2003, 0.2003, 0.3988]], "relaxed_in": "r²SCAN", "starting_structure": "a measured one from the Crystallography Open Database"}, "values": {"electronic_permittivity": 4.36, "refractive_index": 2.09, "principal_refractive_indices": [2.084, 2.084, 2.094], "birefringence": 0.01, "reflectance_below_the_gap": 0.124, "electronic_polarisability_Å3_per_formula_unit": 15.3, "electronic_permittivity_tensor": [[4.34, 0, 0], [0, 4.34, 0], [0, 0, 4.39]], "born_charges_e": [{"site": "Ag1", "mean": 1.28, "tensor": [[1.57, 0, 0], [0, 1.57, 0], [0, 0, 0.7]]}, {"site": "Ag2", "mean": 1.27, "tensor": [[1.15, 0.15, 0], [-0.15, 1.15, 0], [0, 0, 1.52]]}, {"site": "V", "mean": 4.38, "tensor": [[4.39, 0, 0], [0, 4.39, 0], [0, 0, 4.38]]}, {"site": "O", "mean": -2.05, "tensor": [[-2.07, -0.88, 0.95], [-0.88, -2.07, 0.95], [0.91, 0.91, -2.03]]}]}, "ground_state": {"method": "r²SCAN", "program": "dft", "energy_above_hull_meV_per_atom": 37, "magnetic_order": "none"}, "notes_on_the_results": {"notes": ["Where the gap without exact exchange is narrow or closed, as it is here, HSE06's electronic permittivity can be far off.", "The structure's stability wasn't tested in HSE06. In r²SCAN a vibration at Γ is imaginary, at 35i cm⁻¹.", "The remaining notes are on the crystal's structure and ground state.", "The crystal lies 37 meV per atom above another structure of this formula, a measured one (COD 4001677) in space group C2/c."]}, "run_times": {"this_property": ["HSE06 single point (8 atoms, 75 k-points): 17 s on 16 vCPUs (AMD EPYC).", "HSE06 DFPT permittivity and Born charges with their ground state (8 atoms, 75 k-points): 4.0 min on 16 vCPUs (AMD EPYC).", "Together these used 69 vCPU-minutes."]}}